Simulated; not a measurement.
{"formula": "C13H12AgN3S2", "space_group": "P-1", "property": "relaxed structure and formation energy", "method": {"name": "r²SCAN+rVV10", "program": "dft", "known_error": "On molecular and organic crystals with hydrogen in our tests, none with a Hubbard U, it put 14 formation energies 0.1 eV per atom below their measured enthalpies, and made volumes 5% too small, on average. Its competing phases and elements may have used one too. Put on one zero, their energies agreed within 0.13 meV per atom in nine of ten, but about one magnetic run in fifty ended in another state."}, "notes": ["The hull is built from a list of measured and predicted phases of these elements, in the same method. Most of those were relaxed by a learned potential and then loosely by DFT, which in a few left the potential's cell as it was.", "In our tests the cohesive energies of 22 transition metals missed by 0.4 eV per atom on average, and a compound carries its elements' errors in proportion.", "The formation energy leaves out zero-point energy, which matters with so much hydrogen.", "An organic compound can lie far above the hull and still keep, since its bonds change only over high barriers.", "The groups are judged by their atoms' distances, and leave out bonds to metals.", "A label such as C1 counts that element's sites, in the structure's order.", "The formation energy is relative to fcc Ag, graphite, N₂ molecules, H₂ molecules and orthorhombic S₈.", "Our list of phases has no other structure of this formula, so none was compared.", "r²SCAN+rVV10 puts Cu's and Ag's filled d levels too high, so such a compound's gap is typically 0.6 to 1.1 eV too narrow, and can close."], "caution": "Some of these results are doubtful; see the notes after them.", "structure": {"cell": {"a": 7.679, "b": 8.263, "c": 11.807, "alpha": 81.99, "beta": 75.19, "gamma": 65.49}, "sites": [["Ag", "2i", 0.2287, 0.3313, 0.2231], ["C", "2i", 0.0592, 0.2886, 0.8894], ["C", "2i", 0.081, 0.7429, 0.5637], ["C", "2i", 0.0567, 0.7849, 0.8792], ["C", "2i", 0.1018, 0.7581, 0.0755], ["C", "2i", 0.1536, 0.2969, 0.9725], ["C", "2i", 0.1572, 0.4427, 0.5756], ["C", "2i", 0.1593, 0.7967, 0.9566], ["C", "2i", 0.2114, 0.7612, 0.1627], ["C", "2i", 0.2232, 0.7277, 0.4613], ["C", "2i", 0.302, 0.4152, 0.4739], ["C", "2i", 0.3353, 0.5611, 0.4138], ["C", "2i", 0.3691, 0.993, 0.6883], ["C", "2i", 0.4863, 0.5401, 0.3022], ["N", "2i", 0.0466, 0.6038, 0.6206], ["N", "2i", 0.0962, 0.263, 0.0869], ["N", "2i", 0.2423, 0.9984, 0.6475], ["H", "2i", -0.008, 0.8716, 0.6018], ["H", "2i", 0.1141, 0.7969, 0.249], ["H", "2i", 0.1126, 0.3169, 0.798], ["H", "2i", 0.127, 0.3306, 0.6211], ["H", "2i", 0.0972, 0.8173, 0.7866], ["H", "2i", 0.2495, 0.844, 0.4211], ["H", "2i", 0.2856, 0.8522, 0.1339], ["H", "2i", 0.279, 0.3339, 0.9472], ["H", "2i", 0.2809, 0.8381, 0.9242], ["H", "2i", 0.3876, 0.2813, 0.4429], ["H", "2i", 0.3897, 0.5883, 0.698], ["H", "2i", 0.5384, 0.6474, 0.2871], ["S", "2i", 0.4001, 0.5358, 0.1719], ["S", "2i", 0.4586, 1.0075, 0.2523]], "relaxed_in": "r²SCAN+rVV10", "before_relaxation": {"source": "a measured one from the Crystallography Open Database", "space_group": "P-1", "cell": {"a": 8.165, "b": 8.225, "c": 12.314, "alpha": 83.31, "beta": 80.59, "gamma": 63.07}, "sites": [["Ag", "2i", 0.1968, 0.2953, 0.2435], ["C", "2i", 0.0675, 0.2634, 0.9013], ["C", "2i", 0.091, 0.7494, 0.5614], ["C", "2i", 0.0919, 0.7529, 0.8914], ["C", "2i", 0.0988, 0.7454, 0.0844], ["C", "2i", 0.1466, 0.2639, 0.9919], ["C", "2i", 0.1551, 0.4478, 0.5828], ["C", "2i", 0.1797, 0.7546, 0.9774], ["C", "2i", 0.1933, 0.7389, 0.181], ["C", "2i", 0.2192, 0.7184, 0.4682], ["C", "2i", 0.2844, 0.4053, 0.4903], ["C", "2i", 0.317, 0.5438, 0.4293], ["C", "2i", 0.3814, 0.9948, 0.6918], ["C", "2i", 0.4538, 0.5061, 0.3272], ["N", "2i", 0.0568, 0.6177, 0.619], ["N", "2i", 0.0688, 0.258, 0.0953], ["N", "2i", 0.2624, 0.9792, 0.663], ["H", "2i", 0.0231, 0.8717, 0.586], ["H", "2i", 0.1044, 0.7799, 0.2454], ["H", "2i", 0.1286, 0.2691, 0.8284], ["H", "2i", 0.134, 0.3508, 0.6237], ["H", "2i", 0.1494, 0.7599, 0.8176], ["H", "2i", 0.2404, 0.8174, 0.4305], ["H", "2i", 0.255, 0.8159, 0.1656], ["H", "2i", 0.2636, 0.2687, 0.9799], ["H", "2i", 0.2953, 0.7621, 0.9633], ["H", "2i", 0.3513, 0.2816, 0.4681], ["H", "2i", 0.4417, 0.6094, 0.6619], ["H", "2i", 0.4973, 0.5982, 0.3161], ["S", "2i", 0.3608, 0.5013, 0.2031], ["S", "2i", 0.4555, 0.9736, 0.2647]]}}, "values": {"formation_energy_eV_per_atom": 0.026, "energy_above_hull_meV_per_atom": 231, "cohesive_energy_eV_per_atom": 4.88, "band_gap_eV": 2.54, "gap_is_direct": false, "least_direct_gap_eV": 2.66, "density_g_per_cm3": 1.93, "volume_Å3_per_atom": 10.62, "magnetic_order": "none", "covalent_groups_of_non_metals_per_formula_unit": {"C12H12N2S": 1, "CNS": 1}, "dimensions_of_bonding": 1, "is_polar": false, "nearest_neighbours_Å": {"C–H": 1.08, "C–N": 1.17, "C–C": 1.38, "C–S": 1.65, "Ag–N": 2.35}, "neighbours": {"Ag": "2 N at 2.35 Å and 2 S at 2.47 and 2.56 Å [AgN₂S₂ tetrahedron, angles 94 to 122°]", "C1, C7, C9 and C10": "1 H at 1.08 to 1.09 Å and 2 C at 1.38 to 1.40 Å (C–C–C 119 to 120°)", "C2, C3, C5 and C6": "1 H at 1.08 to 1.09 Å, 1 N at 1.34 Å and 1 C at 1.38 to 1.39 Å (N–C–C 123°)", "C4 and C11": "3 C at 1.39 to 1.50 Å", "C8 and C13": "2 H at 1.09 Å (110° apart), 1 C at 1.49 to 1.50 Å and 1 S at 1.83 Å (C–C–S 107 to 114°)", "C12": "1 N at 1.17 Å and 1 S at 1.65 Å (N–C–S 178°)", "N1 and N2": "2 C at 1.34 Å (118° apart) and 1 Ag at 2.35 Å", "N3": "1 C at 1.17 Å", "H1, H2, H3, H4, H5, H6, H7, H8, H9, H10, H11 and H12": "1 C at 1.08 to 1.09 Å", "S1": "2 C at 1.83 Å (103° apart) and 1 Ag at 2.47 Å", "S2": "1 C at 1.65 Å and 1 Ag at 2.56 Å (C–S–Ag 108°)"}, "lowest_mixture_of_other_formulas": [{"formula": "(NH4)2S", "space_group": "Fm-3m", "share_of_atoms": 0.532, "formation_energy_eV_per_atom": -0.377, "structure_is_from": "OQMD"}, {"formula": "C", "share_of_atoms": 0.419}, {"formula": "Ag2S", "space_group": "P2_1/c", "share_of_atoms": 0.048, "formation_energy_eV_per_atom": -0.107, "structure_is_from": "the Materials Project"}], "energy_above_that_mixture_meV_per_atom": 231}, "measured": ["Measured at 298 K: a = 8.165 Å, b = 8.225 Å, c = 12.314 Å, α = 83.31°, β = 80.59° and γ = 63.07° (Lee et al., Crystal Growth & Design, 2012; COD 4506552). The relaxed volume is 9.4% smaller. In the measured cell, the relaxed fractional coordinates put the farthest atom 0.72 Å from its measured place. One C atom's nearest N in the measured crystal lies at 1.15 Å, and in the relaxed one those two lie 1.17 Å apart. Either the calculation or the measurement may be at fault, since published coordinates are often much less sure than the cell."], "notes_on_the_results": {"notes": ["DFT reaches this structure both by itself and after a learned potential has taken the relaxation's first steps. No distortion of lower symmetry was looked for, except any that an order of spins or orbitals brings, so the crystal may be unstable against one.", "The crystal's relaxation moved far from the starting structure.", "Its volume ends 9% smaller than in the measured structure from which it began. The calculation leaves out thermal and zero-point expansion.", "The strongest bonds, judged by their lengths, form chains, and the shortest contact between those is H–H at 2.34 Å. Between atoms other than H it is C–N at 3.22 Å.", "No moments survive from a start with parallel spins.", "The band gap is indirect, from the zone-boundary point k = (0.5, 0.5, 0) to the zone-boundary point k = (0, 0, 0.5). The least direct gap lies at a point near k = (0.07, 0.07, −0.28). Here k is in the reciprocal axes of the conventional cell."]}, "run_times": {"relaxation_and_ground_state": ["The learned potential PET-MAD, first guess at the structure, which DFT may not use (62 atoms): 41 s on 4 vCPUs (AMD EPYC).", "r²SCAN+rVV10 single point, 2 runs (62 atoms, 18 k-points, spin-polarised): 18 to 23 s each on 16 vCPUs (AMD EPYC).", "r²SCAN+rVV10 relaxation, 5 runs (62 atoms): from 12 s (12 k-points, 2 steps) to 61 s (18 k-points, 16 steps) on 16 vCPUs (AMD EPYC), summing to 2.8 min.", "r²SCAN+rVV10 single point with band energies, 3 runs (62 atoms, 18 k-points): from 17 s (bands at 15 k-points) to 38 s (bands at 96 k-points) on 16 vCPUs (AMD EPYC), summing to 85 s.", "Together these used 80 vCPU-minutes."]}}